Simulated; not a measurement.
{"material": "amorphous SiO₂/largely crystalline HfO₂ with an oxide layer of Y, at 3.6×10¹⁴ cations/cm²", "family": "thinner and thicker dipole layers between amorphous silica and largely crystalline hafnia", "design": {"dopant": "Y", "codopant": null, "share": 50, "cations": 4}, "added_cations_1e14_per_cm2": {"Y": 3.63}, "method": "Learned potentials made this structure. NEP89 quenched the two films, and PET-MAD relaxed them, and then, with every mass set to 25 u, melted the middle of the stack at 5000 K, held it at 3200 K for 4.5 ps, cooled it to 1400 K in 9 ps and then to 100 K, and relaxed it. r²SCAN at 500 eV (PAW, Γ point, dipole correction) then relaxed it for up to 12 steps, towards 0.12 eV/Å. Atoms tagged 0 stayed where the potentials put them, and those tagged 2 moved as one body. The undoped stacks' and crystalline oxides' values were calculated beforehand in the DFT code, with the same PAW files. A threshold shift is the vacuum step of a blank, which is the same stack with a layer of HfO₂, less this stack's. The blank's layer has as many cations as this one. What HSE06 adds to the blank is taken from a blank with eight. No cell was tested for whether bonds still join the silica to the hafnia.", "check_against_measurements": "At this dose the method failed its check. With La, Al and Y, mean shifts from the blank were 0.165 V off, where predicting no shift gives 0.166, though the three came out in the measured order. From the stack with no layer, which wasn't the check's zero, they were 0.05 V off. The measured values were interpolated or scaled from other doses, and the other elements and quantities are unchecked at this one. Measured with Y alone, in other stacks: −0.14 V for 0.1 nm of its oxide, and −0.22 V for 0.7 nm (Zheng et al., IEEE Transactions on Electron Devices, 2022).", "limits": "There is no silicon channel, gate metal or fixed charge, and the layer was put at the interface by hand. The potentials have no explicit long-range electrostatics. PET-MAD's energies favour large dipoles more than r²SCAN's do, so it probably exaggerates differences between layers. The slab's free faces can set its gap. The melt's height is fixed by an assumed volume for each oxide, which the added thickness mostly repeats.", "note": "This is one small glass. Its step scatters from glass to glass by 0.6 to 1.2 V, depending on the layer, so only the mean of many is a prediction. A state's shares are as the DFT code divides it among the atoms, and another division would give other shares.", "zero_of_the_shifts": "The blank only adds HfO₂ to HfO₂, which should shift nothing, yet its vacuum step lies 0.21 ± 0.05 V from that of the stack with no layer, for an unknown cause. So the zero of these shifts is unsure by about that much, and those from the blank were mostly more negative than the measured ones. This layer's mean shift is negative from the blank and positive from the stack with no layer, so the calculation doesn't show which way it moves a threshold.", "threshold_shift_of_all_cells_V": {"mean": -0.165, "standard_error": 0.071, "cells": 128, "mean_from_the_stack_with_no_layer": 0.048}, "r2SCAN": {"vacuum_step_hafnia_less_silica_eV": -0.906, "slab_gap_eV": 4.365, "highest_filled_state_shares": {"O": 0.95, "Si": 0.02, "Hf": 0.03, "Y": 0.01}, "lowest_empty_state_shares": {"O": 0.56, "Si": 0.24, "Hf": 0.17, "Y": 0.03}, "threshold_shift_V": 0.214, "largest_force_left_eV_per_angstrom": 0.088, "dopants": {"Y": {"effective_coordination_number": 5.1, "oxygen_bond_angstrom": 2.271, "share_of_its_oxygens_on_Si": 0.71, "share_of_its_oxygens_on_Hf": 0.47}}, "Si_O_Si_bridges": 40, "oxygens_on_one_Si": 15, "O_O_bonds": 0}, "structure_from_the_learned_potentials": {"cell_angstrom": [10.5, 10.5, 28.0], "elements": "O Si O O Si O O O O O O O Si Si O O Si Si O O Si O O O O O O Si Si O Si Si O Si Si Si O Si O O O Si Si O O O O O Si Si O O Si Si O O O O O O Si O O O O Si O O O O Si O O O O Hf O O Hf O O O O O O O Hf O O O O O O Hf O O O O Hf O O O Hf Hf O O Hf Hf O O O O O O O O Hf O Hf O Hf Hf O Hf O Hf O Hf O Hf Hf O Hf O O Hf O Hf Hf O O Hf O Hf Y O O Y Y O Y O O O", "tags": "1110101000100111000001001001111110110001010111110001001000010100101100101222221122111122212121221122121111222111111212221222212121112121222112111111111111", "positions_angstrom": [[1.8, 2.757, 13.99], [2.708, 9.119, 15.439], [8.094, 0.452, 12.362], [10.174, 3.996, 5.487], [9.194, 5.516, 14.993], [6.128, 1.006, 5.965], [5.297, 1.411, 10.24], [4.032, 7.667, 8.588], [0.287, 7.834, 7.803], [8.171, 8.088, 8.152], [5.479, 0.242, 12.584], [9.475, 1.37, 5.878], [5.433, 10.312, 6.859], [4.469, 0.46, 11.31], [9.987, 8.47, 10.132], [10.076, 2.005, 11.848], [9.619, 8.668, 8.553], [2.504, 10.096, 7.121], [2.319, 4.42, 5.865], [2.261, 8.677, 6.319], [0.765, 8.012, 6.258], [6.808, 7.19, 10.132], [1.303, 0.606, 6.748], [10.314, 9.224, 5.648], [0.446, 6.419, 11.787], [5.412, 8.695, 6.542], [7.575, 3.194, 5.789], [4.358, 5.348, 12.274], [6.911, 10.051, 12.985], [4.454, 4.823, 10.668], [6.6, 7.144, 11.72], [8.483, 1.826, 11.597], [10.152, 4.196, 10.082], [4.936, 7.294, 7.284], [7.134, 4.483, 12.975], [3.383, 4.089, 9.765], [6.409, 2.52, 8.091], [6.594, 1.3, 9.152], [6.242, 6.45, 7.731], [2.24, 3.345, 10.456], [8.523, 5.543, 8.711], [0.671, 7.891, 11.124], [10.264, 0.127, 6.532], [7.927, 1.531, 10.049], [3.208, 1.13, 12.068], [0.366, 2.358, 16.755], [2.104, 7.793, 10.322], [5.062, 6.808, 12.158], [9.132, 2.937, 6.195], [0.816, 5.0, 6.119], [6.099, 10.469, 8.342], [7.028, 8.534, 12.406], [6.217, 2.586, 6.466], [9.75, 4.507, 8.585], [1.36, 7.509, 18.405], [9.269, 3.171, 7.8], [0.504, 5.069, 7.717], [4.152, 6.164, 6.408], [0.719, 6.55, 5.555], [4.065, 3.698, 18.79], [3.755, 4.588, 6.638], [7.834, 4.81, 14.413], [2.544, 9.824, 8.713], [3.454, 4.271, 8.202], [0.875, 8.867, 12.41], [7.463, 6.754, 8.724], [9.069, 5.556, 16.642], [7.7, 3.14, 12.258], [3.888, 0.28, 6.718], [4.923, 3.544, 6.14], [3.242, 8.671, 9.602], [9.679, 10.195, 7.995], [1.52, 3.986, 18.447], [2.756, 2.156, 20.493], [0.03, 2.148, 20.688], [4.16, 7.398, 20.983], [2.788, 0.399, 22.444], [8.04, 0.4, 22.444], [10.288, 0.349, 16.555], [2.823, 0.096, 14.777], [0.024, 5.644, 20.692], [8.034, 3.899, 22.459], [6.373, 9.009, 16.882], [5.474, 2.184, 15.827], [3.894, 5.689, 16.94], [1.269, 5.772, 16.395], [9.407, 3.895, 20.983], [2.784, 3.896, 22.454], [0.349, 0.393, 22.503], [3.728, 8.943, 16.733], [2.747, 5.642, 20.496], [1.216, 8.937, 16.188], [7.997, 5.642, 20.498], [7.829, 5.491, 18.328], [8.007, 2.158, 20.498], [0.031, 9.143, 20.684], [6.315, 5.649, 16.864], [6.688, 7.322, 18.73], [1.498, 2.147, 22.076], [8.037, 7.396, 22.449], [3.747, 0.458, 18.866], [5.595, 7.402, 22.513], [5.244, 7.358, 17.332], [10.363, 7.364, 16.989], [2.866, 5.29, 12.839], [6.786, 0.52, 18.329], [4.16, 3.899, 20.983], [6.749, 2.15, 22.08], [5.276, 9.147, 20.691], [9.278, 0.4, 18.873], [9.2, 9.088, 16.948], [1.406, 0.392, 17.97], [9.19, 7.22, 18.718], [6.749, 3.558, 18.12], [6.923, 10.148, 14.563], [0.345, 7.396, 22.508], [5.059, 3.934, 17.079], [5.6, 0.399, 22.506], [9.412, 7.394, 20.98], [5.593, 3.899, 22.512], [1.264, 3.712, 15.744], [4.166, 0.401, 20.979], [2.785, 7.395, 22.45], [6.744, 5.648, 22.083], [5.281, 2.151, 20.69], [8.215, 2.128, 18.43], [5.273, 5.65, 20.697], [2.592, 9.315, 18.416], [2.754, 9.146, 20.495], [2.415, 5.748, 18.303], [7.785, 9.122, 18.414], [10.395, 0.375, 14.673], [1.497, 9.143, 22.075], [2.984, 7.94, 14.425], [8.006, 9.146, 20.496], [2.422, 2.208, 18.352], [0.343, 3.894, 22.509], [9.417, 0.395, 20.978], [6.747, 9.147, 22.077], [8.372, 1.38, 16.483], [3.918, 7.463, 18.87], [1.493, 5.643, 22.08], [7.472, 5.836, 12.151], [6.573, 0.537, 16.279], [1.006, 0.562, 12.969], [9.749, 7.051, 14.84], [9.12, 3.918, 18.895], [3.793, 1.912, 14.238], [1.283, 6.873, 13.818], [5.462, 4.364, 13.096], [0.702, 4.075, 11.868], [3.103, 2.947, 16.417], [10.446, 4.659, 14.312], [4.176, 9.487, 10.651]]}, "structure_after_r2SCAN": {"cell_angstrom": [10.5, 10.5, 28.0], "elements": "O Si O O Si O O O O O O O Si Si O O Si Si O O Si O O O O O O Si Si O Si Si O Si Si Si O Si O O O Si Si O O O O O Si Si O O Si Si O O O O O O Si O O O O Si O O O O Si O O O O Hf O O Hf O O O O O O O Hf O O O O O O Hf O O O O Hf O O O Hf Hf O O Hf Hf O O O O O O O O Hf O Hf O Hf Hf O Hf O Hf O Hf O Hf Hf O Hf O O Hf O Hf Hf O O Hf O Hf Y O O Y Y O Y O O O", "tags": "1110101000100111000001001001111110110001010111110001001000010100101100101222221122111122212121221122121111222111111212221222212121112121222112111111111111", "positions_angstrom": [[1.856, 2.529, 13.86], [2.863, 8.833, 15.144], [8.182, 0.198, 12.146], [10.174, 3.996, 5.487], [9.261, 5.223, 14.81], [6.128, 1.006, 5.965], [5.348, 1.374, 10.262], [4.032, 7.667, 8.588], [0.287, 7.834, 7.803], [8.171, 8.088, 8.152], [5.586, 0.052, 12.519], [9.475, 1.37, 5.878], [5.433, 10.312, 6.859], [4.559, 0.342, 11.277], [9.983, 8.422, 10.126], [10.124, 1.86, 11.736], [9.619, 8.668, 8.553], [2.504, 10.096, 7.121], [2.319, 4.42, 5.865], [2.261, 8.677, 6.319], [0.765, 8.012, 6.258], [6.781, 7.129, 10.121], [1.303, 0.606, 6.748], [10.314, 9.224, 5.648], [0.499, 6.301, 11.716], [5.412, 8.695, 6.542], [7.575, 3.194, 5.789], [4.382, 5.147, 12.248], [7.026, 9.836, 12.868], [4.481, 4.645, 10.644], [6.616, 6.933, 11.696], [8.543, 1.639, 11.495], [10.143, 4.149, 10.07], [4.936, 7.294, 7.284], [7.138, 4.239, 12.868], [3.385, 3.962, 9.738], [6.409, 2.52, 8.091], [6.594, 1.3, 9.152], [6.242, 6.45, 7.731], [2.238, 3.187, 10.386], [8.523, 5.543, 8.711], [0.675, 7.788, 11.085], [10.264, 0.127, 6.532], [7.984, 1.456, 9.946], [3.299, 1.016, 12.003], [0.465, 2.044, 16.666], [2.091, 7.743, 10.254], [5.095, 6.599, 12.164], [9.132, 2.937, 6.195], [0.816, 5.0, 6.119], [6.099, 10.469, 8.342], [7.098, 8.286, 12.404], [6.217, 2.586, 6.466], [9.75, 4.507, 8.585], [1.531, 7.269, 18.11], [9.269, 3.171, 7.8], [0.504, 5.069, 7.717], [4.152, 6.164, 6.408], [0.719, 6.55, 5.555], [4.236, 3.352, 18.553], [3.755, 4.588, 6.638], [7.865, 4.562, 14.285], [2.544, 9.824, 8.713], [3.454, 4.271, 8.202], [0.921, 8.74, 12.37], [7.463, 6.754, 8.724], [9.232, 5.225, 16.456], [7.696, 2.882, 12.193], [3.888, 0.28, 6.718], [4.923, 3.544, 6.14], [3.227, 8.643, 9.583], [9.679, 10.195, 7.995], [1.704, 3.718, 18.137], [2.941, 1.839, 20.243], [0.216, 1.83, 20.437], [4.346, 7.08, 20.733], [2.974, 0.082, 22.194], [8.225, 0.082, 22.194], [10.411, 0.043, 16.327], [2.936, -0.139, 14.62], [0.209, 5.327, 20.442], [8.219, 3.581, 22.208], [6.493, 8.734, 16.674], [5.602, 1.926, 15.646], [4.053, 5.375, 16.695], [1.422, 5.509, 16.141], [9.592, 3.577, 20.733], [2.969, 3.579, 22.203], [0.535, 0.076, 22.252], [3.836, 8.601, 16.465], [2.933, 5.325, 20.246], [1.303, 8.499, 15.678], [8.183, 5.325, 20.247], [7.986, 5.179, 18.114], [8.192, 1.841, 20.247], [0.216, 8.825, 20.434], [6.479, 5.34, 16.652], [6.851, 7.019, 18.486], [1.683, 1.83, 21.825], [8.222, 7.078, 22.198], [3.925, 0.166, 18.61], [5.781, 7.085, 22.263], [5.423, 7.05, 17.076], [10.494, 7.071, 16.743], [2.885, 5.079, 12.782], [6.989, 0.218, 18.142], [4.345, 3.581, 20.732], [6.934, 1.833, 21.83], [5.462, 8.83, 20.441], [9.492, 0.101, 18.617], [9.344, 8.785, 16.71], [1.623, 0.004, 17.602], [9.362, 6.917, 18.49], [6.938, 3.253, 17.895], [7.129, 9.939, 14.433], [0.531, 7.078, 22.258], [5.234, 3.629, 16.868], [5.785, 0.081, 22.255], [9.597, 7.076, 20.73], [5.778, 3.581, 22.262], [1.317, 3.436, 15.619], [4.351, 0.083, 20.729], [2.97, 7.078, 22.2], [6.929, 5.33, 21.833], [5.466, 1.834, 20.44], [8.446, 1.847, 18.186], [5.459, 5.333, 20.446], [2.817, 9.007, 18.192], [2.94, 8.828, 20.244], [2.582, 5.493, 18.041], [7.94, 8.817, 18.18], [10.458, 0.216, 14.464], [1.682, 8.826, 21.825], [3.233, 7.725, 14.077], [8.192, 8.828, 20.246], [2.561, 1.89, 18.099], [0.528, 3.577, 22.259], [9.602, 0.077, 20.728], [6.932, 8.83, 21.827], [8.496, 1.1, 16.262], [4.094, 7.15, 18.617], [1.678, 5.325, 21.829], [7.462, 5.575, 12.012], [6.686, 0.284, 16.123], [1.1, 0.43, 12.804], [9.787, 6.753, 14.645], [9.315, 3.629, 18.664], [3.871, 1.709, 14.129], [1.4, 6.74, 13.727], [5.472, 4.128, 13.044], [0.724, 3.935, 11.831], [3.199, 2.636, 16.201], [10.474, 4.33, 14.156], [4.223, 9.398, 10.608]]}, "run_times": ["melt and quench of 2 cells with the learned potential PET-MAD, 64 runs (154 atoms): 2,004 to 4,438 s each on 4 vCPUs (AMD EPYC, Intel Xeon).", "r²SCAN relaxation, 128 runs (154 atoms): 98 to 738 s each on 16 vCPUs (AMD EPYC, Intel Xeon).", "HSE06 single point, 4 runs (154 atoms): 364 to 607 s each on 16 vCPUs (AMD EPYC)."]}